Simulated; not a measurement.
{"formula": "MnCuAs", "space_group": "P4/nmm", "property": "optical response and colour of a metal", "method": {"name": "r²SCAN", "program": "dft", "known_error": "In our tests on 21 metals, its reflectance near 633 nm missed the measured one by 4 percentage points in the median, but by 19 to 28 in copper, TiN and AuAl₂, and in an earlier test by 38 in VN."}, "notes": ["The spectrum is that of independent particles, without local fields or spin–orbit coupling. The free electrons' damping isn't calculated, but taken as 0.1 eV. The transitions between bands are smeared by 0.1 eV, and their lifetimes, which would smooth peaks and dips, are left out.", "A reflectance is a flat surface's at normal incidence, and the colour is that of its mirror reflection in daylight. They and ε are means over polarisations. The film is free-standing and has that mean ε, and the sunlight is AM1.5G. The sphere is far smaller than the wavelength, and a value for a range is a mean over photon energy.", "r²SCAN puts the filled d bands of Cu too high, so any transitions from them begin too low, in a true metal by some tenths of an eV. These are the figures of the magnetic order that is given, and can change much with that order. The plasma energy and colour can be far off if the moments are false.", "The lowest plasmon is taken as the first energy at which ε₁ rises through zero with an ε₂ under 2, or under 5 if that zero is sharp. The strongest peak of energy loss can lie far higher. Over 8 eV ε₁ often grazes zero, so the plasmon can be many eV wide, and another zero could have counted. Its energy hasn't been tested against measurement.", "The remaining notes are on the crystal's structure and ground state.", "r²SCAN can give a metal moments that are too large, or that the real one lacks, and can choose the wrong order.", "r²SCAN's large moments on Mn made several metals' volumes over 5% too large in our tests."], "values": {"unscreened_plasma_energy_of_free_electrons_eV": 2.14, "least_unscreened_plasma_energy_over_polarisations_eV": 0.9, "polarisation_of_plasmon_and_onset": "across c", "lowest_plasmon_eV": 16.94, "interband_onset_eV": null, "reflectance_percent": {"450 nm": 50, "550 nm": 53, "633 nm": 53, "650 nm": 53}, "permittivity_at_633_nm": {"ε1": 10, "ε2": 26}, "interband_ε2": {"0.5 eV": 16, "0.75 eV": 9.2, "1 eV": 16, "1.25 eV": 21, "1.5 eV": 21, "2 eV": 26, "3 eV": 16, "5 eV": 8.3}, "colour_CIELAB": {"L*": 78, "a*": 0, "b*": 3, "C*": 3}, "sunlight_absorbed_by_an_opaque_piece_percent": 50, "daylight_through_a_10_nm_film_percent": 20, "width_of_hyperbolic_range_eV": 0.0, "absorption_of_a_small_sphere_in_water_um2_per_um3": {"400 to 700 nm": 12, "700 to 1350 nm": 3.3}, "mean_interband_ε2_from_800_to_2500_nm": 16}, "structure": {"origin_choice": 2, "cell": {"a": 3.804, "c": 6.266}, "sites": [["Mn", "2c", 0.25, 0.25, 0.3395], ["Cu", "2a", 0.75, 0.25, 0], ["As", "2c", 0.25, 0.25, 0.7376]], "relaxed_in": "r²SCAN", "starting_structure": "a calculated one from the Materials Project"}, "ground_state": {"method": "r²SCAN", "program": "dft", "energy_above_hull_meV_per_atom": 54, "magnetic_order": "antiferromagnetic"}, "notes_on_the_results": {"notes": ["The free electrons' plasma energy is 2.14 eV (2.5 across c and 0.9 along c). The plasmon is given for light polarised across c, where the crystal conducts best. That polarisation's ε₁ first rises through zero at 0.55 eV, but with an ε₂ of 19 that is too damped to count as a plasmon. The lowest zero that is sharp, or has little loss, is the plasmon at 16.94 eV.", "Up to 8 eV, the mean ε₂ of the transitions between bands has local peaks of 26 at 2.0 eV and 9.8 at 5.9 eV. For light polarised across c, the ε₂ of the transitions between bands is already over 1 at 0.3 eV, the lowest energy that is looked at, so no onset is given. A clear window, in which it stays under 1 just above the plasmon, is looked for only where the plasmon lies under 5 eV.", "At 633 nm, depending on the polarisation, it reflects 51% across c and 58% along c, a contrast of 8 points by the unrounded values.", "The absorption of a small sphere of it in water has no strong, clear peak between 0.5 and 5 eV, but rises to 48 μm² per μm³ by 5 eV. The sphere's plasmon needs ε₁ near −3.5 and a small ε₂.", "From 2.20 eV to 3.11 eV, ε₁ is negative for one polarisation and positive for another, and that is the widest of several such stretches. But to count as hyperbolic it has to be larger in size than ε₂ in both, and no such range is 0.05 eV wide. Within that stretch it comes nearest at 2.56 eV, where ε is 4.8 + 18i across c and −1.9 + 19i along c."]}, "run_times": {"this_property": ["r²SCAN single point with independent-particle optics (6 atoms, 968 k-points, 39 empty bands, spin-polarised): 28 min on 4 vCPUs (AMD EPYC)."]}}